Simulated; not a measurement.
{"formula": "KAgHfS3", "space_group": "P2_1/m", "property": "elastic stiffness", "method": {"name": "r²SCAN, from the stresses under strains of about 1% with the atoms relaxed, at 0 K", "program": "dft", "known_error": "In our tests of r²SCAN on semiconductors and insulators without moments, the bulk modulus was typically 6% from the measured one (167 crystals), and the shear modulus 4%, mostly too high (57)."}, "notes": ["The constants are the independent ones, in Voigt's notation, with x along a and y in the plane of a and b.", "The first three moduli are a polycrystal's, as Hill's means of Reuss's and Voigt's bounds, and they give the sound speeds and the Debye temperature. The hydrostatic bulk modulus is a single crystal's, in the limit of zero pressure. The minimum conductivity is Cahill's estimate of what vibrations alone would carry in the same solid fully disordered, at high temperature, and isn't the crystal's.", "An elastically stable crystal can still have unstable vibrations.", "The values leave out spin–orbit coupling.", "The remaining notes are on the crystal's structure and ground state.", "r²SCAN puts Cu's and Ag's filled d levels too high, so such a compound's gap is typically 0.6 to 1.1 eV too narrow, and can close."], "caution": "Some of these results are doubtful; see the notes after them.", "structure": {"cell": {"a": 8.317, "b": 3.823, "c": 9.355, "beta": 108.72}, "sites": [["K", "2e", 0.2656, 0.25, 0.2324], ["Ag", "2e", 0.4294, 0.25, 0.8927], ["Hf", "2e", 0.8179, 0.25, 0.3441], ["S", "2e", 0.3735, 0.25, 0.6168], ["S", "2e", 0.7602, 0.25, 0.0647], ["S", "2e", 0.9634, 0.25, 0.6379]], "relaxed_in": "r²SCAN", "starting_structure": "a calculated one, made by putting other elements into a structure from the Materials Project or the Crystallography Open Database and relaxing it with the learned potential PET-OMat"}, "values": {"bulk_modulus_GPa": 36.2, "shear_modulus_GPa": 18.0, "young_modulus_GPa": 46.4, "poisson_ratio": 0.29, "elastically_stable": true, "elastic_constants_GPa": {"C11": 34.1, "C12": 20.6, "C13": 30.5, "C22": 98.6, "C23": 27.3, "C33": 73.5, "C44": 28.1, "C55": 22.3, "C66": 23.1, "C15": -2.5, "C25": 4.6, "C35": 19.4, "C46": 6.0}, "density_g_per_cm3": 4.97, "hydrostatic_bulk_modulus_GPa": 32.0, "bulk_modulus_bounds_GPa": [32.0, 40.3], "shear_modulus_bounds_GPa": [12.8, 23.2], "universal_anisotropy_index": 4.3, "bulk_over_shear_modulus": 2.01, "young_moduli_along_x_y_z_GPa": [14.3, 84.1, 25.0], "linear_compressibilities_along_x_y_z_per_TPa": [26.0, 4.42, 0.84], "longitudinal_sound_speed_km_per_s": 3.48, "transverse_sound_speed_km_per_s": 1.9, "mean_sound_speed_km_per_s": 2.12, "debye_temperature_K": 221, "minimum_lattice_thermal_conductivity_W_per_m_K": 0.49}, "ground_state": {"method": "r²SCAN", "program": "dft", "energy_above_hull_meV_per_atom": 8, "magnetic_order": "none"}, "notes_on_the_results": {"notes": ["The crystal is so anisotropic that its polycrystal's shear modulus, and what follows from that, is only a rough guide."]}, "run_times": {"this_property": ["r²SCAN relaxation in a fixed cell for the elastic constants, 9 runs (12 atoms, 60 k-points): from 12 s to 28 s (both of those: 5 steps) on 16 vCPUs, summing to 3.1 min."]}}